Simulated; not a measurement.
{"property": "migration barrier, by several methods", "host": "GeO2", "host_structure": "rutile", "defect": "interstitial P", "charge": 3, "unpaired_electrons": 0, "definition": "The highest point of the lowest path that was found on which the guest can travel without end in at least one direction, counted from the defect's lowest form (a form is a relaxed local minimum), at a fixed charge and spin. As for diffusion in equilibrium, the path needn't pass through that form, though a guest that starts there has to get out of it first. The guest may take a host atom's site while that atom stays beside it (within 3.3 Å for the lowest form, unless the path has a lower one, and about 4.7 Å on the way, or 0.3 Å more in the larger cell). It leaves out the energy to form the defect, and any trapping at others. That path is r²SCAN's, for travel in all three dimensions. A rough first look in r²SCAN tried the charges +5, +3, +1 and −1. This one was taken as the lowest of those over part of the gap. It needn't be the stable one at a given Fermi level.", "in_every_method": "The structures are r²SCAN's, in fixed supercells on the host's r²SCAN lattice, and the other methods' values are at those. A method shares the doubts of those that it builds on. There is no zero-point, thermal or spin–orbit term, and the two functionals have no added dispersion term. The values are for supercells with no spin polarisation, and a state with opposite moments on two parts of the defect can be lower. A charged cell has a uniform background, and no correction, which would nearly cancel in a barrier.", "check_against_measurements": "The only measured barriers of interstitials in oxides were of H, Li and He in TiO₂, SnO₂ and In₂O₃. The methods agreed far better with each other than with those. The search can miss a lower form or path, which no later method would mend, and a measured barrier can include trapping or be along a harder direction.", "methods": [{"method": "r²SCAN", "program": "dft", "how": "Plane-wave PAW DFT, on the host's r²SCAN lattice, with the supercell fixed and all atoms free. Forms were relaxed from many starts and joined by climbing-image elastic bands, in r²SCAN at 420 eV, in 96 sites with one mean-value k-point. The search then went on from its low forms and hops in 288 sites with one mean-value k-point. In all it took 126 relaxations and 139 bands in r²SCAN. r²SCAN's barrier is from single points on the deciding structures, at 520 eV with 2×2×2 k-points. Those runs were made earlier, and aren't among the times below.", "known_error": "It missed 5 measured barriers in oxides by 0.42 eV on average (at worst 1.16 too low).", "barrier_eV": 3.0}, {"method": "HSE06", "program": "dft", "how": "r²SCAN's value, plus the change from r²SCAN to HSE06 in self-consistent single points, in 96 sites at 520 eV with one mean-value k-point.", "known_error": "It missed 5 measured barriers in oxides by 0.44 eV on average (at worst 1.17 too low).", "barrier_eV": 2.95}, {"method": "RPA+ on r²SCAN's orbitals", "program": "dft", "how": "r²SCAN's value, plus the change from r²SCAN to exact exchange with random-phase correlation and a local short-range correction, evaluated once on r²SCAN's orbitals. That is for the whole cell of 96 sites at 500 eV, without the cores' correlation, at the one k-point (½, ½, 0).", "known_error": "It missed 5 measured barriers in oxides by 0.47 eV on average (at worst 1.16 too low). Another k-point moved its change by up to 0.24 eV in a test with a small gap, and by 0.03 or less in four others.", "barrier_eV": 3.06, "each_run_with_its_scf": ["27.6 minutes on 32 vCPUs, with 27 GiB", "26.4 minutes on 32 vCPUs, with 27 GiB"]}, {"method": "RPA+ on HSE06's orbitals", "program": "dft", "how": "HSE06's value, plus the change from HSE06 to exact exchange with random-phase correlation and a local short-range correction, evaluated once on HSE06's orbitals. That is for the whole cell of 96 sites at 500 eV, without the cores' correlation, at the one k-point (½, ½, 0).", "known_error": "It missed 5 measured barriers in oxides by 0.47 eV on average (at worst 1.16 too low). Other k-points moved its change by up to 0.05 eV in five hops in Si and Ge.", "barrier_eV": 3.07, "each_run_with_its_scf": ["33.8 minutes on 32 vCPUs, with 39 GiB", "34.0 minutes on 32 vCPUs, with 39 GiB"]}, {"method": "CCSD(T) embedded in RPA+", "program": "dft", "how": "The value in RPA+ on HSE06's orbitals, plus the change when coupled cluster with singles, doubles and perturbative triples replaces it for 76 electrons on and around 1 P, 1 Ge and 8 O, in the same cell and at the same k-point. It keeps about 8 to 11 virtual natural orbitals for each occupied one, with an MP2 correction for more. The rest of the crystal stays in RPA+.", "known_error": "It missed 5 measured barriers in oxides by 0.46 eV on average (at worst 1.13 too low). A larger region or more virtual orbitals moved it by up to 0.03 eV in five simple closed-shell hops.", "barrier_eV": 3.02, "each_run_with_its_scf_and_rpa": ["96.4 minutes on 60 vCPUs, with 42 GiB", "84.0 minutes on 60 vCPUs, with 42 GiB"]}], "warnings_in_those_runs": {"correlation_precision": "With these settings, the correlated method runs partly below double precision."}, "structures": {"about": "r²SCAN's places in the smaller cell, in Å, of the atoms near the change, at the minimum and then at the saddle, where like atoms are paired by nearness. The saddle needn't lie beside the minimum, so the arrows needn't show a single hop, and an atom's periodic image may be nearer to the guest than the place that is shown. A star marks CCSD(T)'s region.", "unit_cell_ang": [[4.41, 0.0, 0.0], [0.0, 4.41, 0.0], [0.0, 0.0, 2.87]], "supercell_ang": [[0.0, 8.821, 5.74], [8.821, 0.0, -5.74], [0.0, 8.821, -5.74]], "atoms": ["P* 0.00 0.00 0.00 → -1.08 0.44 -0.38", "Ge* 2.10 -0.38 0.00 → 1.42 -0.22 -0.07", "O* -0.69 -1.39 0.00 → -0.71 -1.19 -0.08", "O* -0.21 0.71 1.38 → -0.18 0.82 0.96", "O* -0.21 0.71 -1.38 → 0.30 0.54 -1.35", "O* -2.28 1.23 0.00 → -2.42 0.99 0.40", "O* 2.29 1.36 0.00 → 2.29 1.27 0.00", "O* 1.80 -1.07 1.64 → 1.65 -1.01 1.47", "O* 1.80 -1.07 -1.64 → 1.78 -1.16 -1.52", "O* 3.70 -1.34 0.00 → 3.83 -1.43 0.01", "Ge -1.51 2.18 -1.45 → -1.47 2.30 -1.56", "O -2.74 -0.96 -1.44 → -2.66 -0.81 -1.40", "Ge -1.51 2.18 1.45 → -1.43 2.27 1.52", "O -0.58 2.95 0.00 → -0.68 3.11 0.02", "Ge 3.05 -2.49 -1.54 → 3.10 -2.43 -1.45", "Ge 3.05 -2.49 1.54 → 3.09 -2.38 1.45", "O 2.16 -3.16 0.00 → 2.20 -3.20 0.02", "Ge -3.65 -0.12 0.00 → -3.84 -0.18 0.06", "O 4.35 0.75 -1.43 → 4.37 0.75 -1.44", "O 4.35 0.75 1.43 → 4.34 0.75 1.43", "Ge 0.86 -0.16 -2.94 → 0.89 -0.20 -2.94", "O -2.28 1.26 -2.88 → -2.30 1.29 -2.98", "O -2.74 -0.96 1.44 → -2.87 -1.09 1.47", "Ge -1.47 -2.37 -1.50 → -1.41 -2.38 -1.49", "Ge 0.86 -0.16 2.94 → 0.85 -0.19 2.94", "Ge 3.08 2.21 -1.46 → 3.06 2.16 -1.47", "Ge 3.08 2.21 1.46 → 3.05 2.15 1.45", "Ge -1.47 -2.37 1.50 → -1.49 -2.35 1.47", "O -0.54 -1.45 -2.86 → -0.54 -1.45 -2.87", "O 2.13 1.26 -2.83 → 2.15 1.23 -2.85", "Ge 5.31 -0.03 0.00 → 5.23 -0.10 0.00", "O -0.54 -1.45 2.86 → -0.58 -1.40 2.82", "O 2.13 1.26 2.83 → 2.09 1.22 2.82"]}, "run_times": ["r²SCAN single point, in the DFT code, 2 runs (97 atoms): 10 to 11 s each on 16 vCPUs (AMD EPYC).", "HSE06 single point, in the DFT code, 2 runs (97 atoms): 54 to 63 s each on 16 vCPUs (AMD EPYC).", "RPA+ single point on r²SCAN's orbitals, in the DFT code, 2 runs (97 atoms): 1,586 to 1,661 s each on 32 vCPUs (AMD EPYC).", "RPA+ single point on HSE06's orbitals, in the DFT code, 2 runs (97 atoms): 2,028 to 2,044 s each on 32 vCPUs (AMD EPYC).", "CCSD(T) within RPA+ single point on HSE06's orbitals, in the DFT code, 2 runs (97 atoms): 5,045 to 5,787 s each on 60 vCPUs (Intel Xeon)."]}